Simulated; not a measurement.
{"material": "amorphous SiO₂/largely crystalline HfO₂ with an oxide layer of 75% Sr and 25% Ho", "family": "dipole layers between amorphous silica and largely crystalline hafnia", "design": {"dopant": "Sr", "codopant": "Ho", "share": 25}, "added_cations_1e14_per_cm2": {"Ho": 1.81, "Sr": 5.44}, "method": "Learned potentials made this structure. NEP89 quenched the two films, and PET-MAD relaxed them, and then, with every mass set to 25 u, melted the middle of the stack at 5000 K, held it at 3200 K for 4.5 ps, cooled it to 1400 K in 9 ps and then to 100 K, and relaxed it. r²SCAN in our DFT code at 500 eV (PAW, Γ point, dipole correction) then relaxed it for up to 12 steps, towards 0.12 eV/Å. Atoms tagged 0 stayed where the potentials put them, and those tagged 2 moved as one body. The undoped stacks' and crystalline oxides' values were calculated beforehand in our DFT code, with the same PAW files. A threshold shift is the vacuum step of a blank, which is the same stack with a layer of HfO₂, less this stack's. The learned potential is poor for open 4f shells, so it melted Y in place of Ho, and only the DFT relaxation tells the two apart. There Ho is trivalent, with its 4f electrons held in the core, so their levels are left out of the gap.", "check_against_measurements": "This method missed its check: for six elements, differences between mean shifts were 0.32 V off, where 0.25 was allowed and predicting no change gives 0.44. That supports a large change's direction, and not its size. The other quantities are unchecked. No measured shift was compared for Ho. Measured with Sr alone, in other stacks: the most negative of five caps of unknown dose (Kirsch et al., Applied Physics Letters, 2008), whose shifts were 0.25 to 0.6 V in size (Sivasubramani et al., VLSI Symposium 2007).", "limits": "There is no silicon channel, gate metal or fixed charge, and the layer was put at the interface by hand. The potentials have no explicit long-range electrostatics. PET-MAD's energies favour large dipoles more than r²SCAN's do, so it probably exaggerates differences between layers. The slab's free faces can set its gap. The melt's height is fixed by an assumed volume for each oxide, which the added thickness mostly repeats.", "note": "This is one small glass. Its step scatters from glass to glass by 0.6 to 1.2 V, depending on the layer, so only the mean of many is a prediction. A state's shares are as our DFT code divides it among the atoms, and another division would give other shares.", "caution": "Some of these results are doubtful; see the notes after them.", "zero_of_the_shifts": "The blank only adds HfO₂ to HfO₂, which should shift nothing, yet its vacuum step lies 0.26 ± 0.05 V from that of the stack with no layer, for an unknown cause. So the zero of these shifts is unsure by about that much, and those from the blank were mostly more negative than the measured ones.", "threshold_shift_of_all_cells_V": {"mean": -0.954, "standard_error": 0.081, "cells": 128, "mean_from_the_stack_with_no_layer": -0.689}, "r2SCAN": {"vacuum_step_hafnia_less_silica_eV": -0.163, "slab_gap_eV": 3.766, "highest_filled_state_shares": {"O": 0.95, "Si": 0.0, "Hf": 0.04, "Ho": 0.0, "Sr": 0.02}, "lowest_empty_state_shares": {"O": 0.63, "Si": 0.26, "Hf": 0.02, "Ho": 0.01, "Sr": 0.08}, "threshold_shift_V": -1.743, "largest_force_left_eV_per_angstrom": 0.083, "dopants": {"Ho": {"effective_coordination_number": 4.69, "oxygen_bond_angstrom": 2.212, "share_of_its_oxygens_on_Si": 0.3, "share_of_its_oxygens_on_Hf": 0.6}, "Sr": {"effective_coordination_number": 4.99, "oxygen_bond_angstrom": 2.494, "share_of_its_oxygens_on_Si": 0.44, "share_of_its_oxygens_on_Hf": 0.52}}, "Si_O_Si_bridges": 45, "oxygens_on_one_Si": 6, "O_O_bonds": 0}, "structure_from_the_learned_potentials": {"cell_angstrom": [10.5, 10.5, 29.0], "elements": "O O O O O Si O Si O O O O Si O Si O Si O Si O O O O Si O Si Si Si O Si O O O Si O Si Si O Si Si O O Si O O Si O Si O O O O O O O Si Si O O O O Si O O O O O O Si O O Si O Hf O O O O Hf Hf O O Hf O O Hf O O Hf O Hf O O O O O Hf O Hf O O O O O O O Hf O O O Hf Hf Hf O O Hf O Hf Hf O O O Hf Hf Hf O O O O O O Hf Hf Hf O O Hf O O O O O O Hf O O Ho O O Sr Ho Sr O Sr O O Sr Sr O Sr O", "tags": "00010111010101100110000000010110111000000010110111001100010111111011110112222121121122112121222212112222122121122112121222111122211211121111121211111111111111111", "positions_angstrom": [[1.98, 3.914, 7.862], [7.871, 2.614, 7.98], [5.545, 5.747, 6.484], [5.248, 8.349, 10.377], [4.013, 0.08, 5.904], [1.121, 1.714, 12.077], [3.626, 5.305, 10.559], [10.461, 5.644, 11.277], [9.98, 6.447, 5.102], [8.79, 3.266, 14.583], [4.756, 4.007, 8.252], [6.718, 1.122, 11.197], [0.583, 4.335, 8.592], [7.325, 9.641, 9.568], [4.055, 9.041, 11.204], [0.914, 9.46, 8.842], [7.845, 2.907, 6.365], [10.293, 4.893, 12.694], [1.992, 0.034, 9.458], [8.814, 4.104, 5.844], [8.344, 1.584, 5.53], [6.611, 7.559, 8.161], [1.002, 4.284, 5.448], [5.262, 9.753, 6.52], [1.362, 9.98, 6.328], [8.335, 0.04, 6.052], [10.143, 5.045, 5.943], [9.259, 3.661, 13.124], [5.351, 8.254, 5.897], [2.416, 3.812, 13.763], [10.096, 2.374, 12.395], [2.798, 0.661, 8.156], [8.9, 6.041, 10.87], [7.914, 0.09, 10.772], [4.441, 0.011, 11.822], [9.176, 7.733, 5.741], [5.084, 4.227, 6.682], [10.095, 8.07, 7.038], [2.203, 3.553, 6.274], [0.196, 9.522, 7.393], [6.27, 3.27, 6.114], [4.989, 9.603, 8.107], [5.27, 1.519, 11.775], [9.394, 0.018, 7.307], [8.361, 3.602, 10.228], [4.818, 4.225, 9.94], [2.123, 1.965, 5.969], [2.846, 6.196, 11.713], [8.959, 1.044, 9.951], [2.842, 5.335, 13.123], [6.756, 10.362, 6.391], [8.835, 9.25, 5.123], [3.539, 7.684, 12.099], [8.606, 9.818, 11.958], [10.26, 2.956, 8.765], [2.582, 0.539, 6.556], [6.294, 7.138, 6.614], [2.786, 9.405, 10.305], [7.734, 7.048, 5.933], [1.106, 3.683, 14.71], [6.21, 5.035, 10.415], [7.72, 4.825, 10.988], [7.798, 4.285, 12.525], [1.221, 6.716, 11.558], [1.408, 1.14, 10.533], [10.331, 5.324, 7.545], [4.752, 2.765, 10.72], [0.712, 4.891, 10.075], [8.839, 2.457, 9.236], [5.218, 1.946, 13.305], [3.7, 4.014, 5.866], [6.071, 8.803, 9.056], [3.795, 10.426, 18.682], [1.869, 7.35, 22.37], [5.367, 0.667, 23.898], [0.119, 0.98, 22.071], [5.366, 3.474, 23.836], [3.426, 4.99, 17.825], [8.87, 2.1, 22.365], [5.331, 1.276, 18.32], [6.447, 10.152, 18.585], [1.867, 0.667, 23.893], [3.621, 3.799, 19.756], [0.242, 7.739, 18.106], [5.37, 8.727, 23.844], [5.37, 7.351, 22.374], [3.768, 7.481, 18.324], [1.792, 10.016, 20.102], [3.62, 10.016, 23.469], [1.864, 7.534, 20.164], [0.121, 10.018, 23.467], [6.934, 4.713, 17.81], [3.618, 0.981, 22.077], [8.869, 5.914, 23.895], [5.364, 5.913, 23.897], [7.123, 8.759, 21.892], [1.934, 0.922, 18.671], [0.119, 6.233, 22.075], [8.955, 1.074, 18.426], [6.934, 7.538, 18.011], [1.867, 5.914, 23.891], [3.618, 6.234, 22.075], [1.865, 3.474, 23.83], [7.118, 6.235, 22.082], [3.386, 2.433, 18.151], [3.612, 3.504, 21.88], [0.116, 4.763, 23.46], [8.807, 10.04, 19.74], [0.118, 8.754, 21.889], [0.284, 2.317, 18.104], [0.15, 3.734, 19.7], [3.615, 4.764, 23.461], [5.368, 2.099, 22.368], [7.209, 2.216, 18.363], [10.323, 9.125, 15.027], [7.12, 10.017, 23.473], [5.261, 2.345, 20.147], [1.868, 2.099, 22.362], [7.199, 8.651, 19.712], [1.872, 8.725, 23.839], [8.868, 3.475, 23.834], [0.114, 3.505, 21.877], [1.947, 6.411, 18.363], [5.42, 6.082, 17.88], [0.031, 8.894, 19.788], [0.251, 10.251, 18.158], [7.117, 3.508, 21.882], [7.119, 0.985, 22.084], [8.87, 8.726, 23.847], [9.003, 2.336, 20.209], [5.381, 7.932, 20.314], [7.117, 4.764, 23.466], [7.173, 3.774, 19.643], [3.559, 8.786, 19.817], [8.902, 7.572, 20.227], [8.874, 0.668, 23.895], [0.969, 9.044, 16.536], [8.946, 4.784, 19.627], [5.321, 4.918, 19.743], [8.562, 0.566, 16.6], [1.86, 2.3, 20.229], [3.628, 8.757, 21.888], [1.896, 4.892, 19.943], [8.87, 7.353, 22.375], [5.347, 1.345, 16.326], [4.706, 9.374, 14.861], [2.064, 3.617, 16.704], [2.018, 7.374, 16.342], [0.624, 4.933, 17.755], [6.241, 3.527, 15.234], [3.874, 0.755, 14.798], [0.105, 8.955, 12.655], [1.313, 0.518, 13.135], [6.741, 9.553, 16.169], [2.224, 2.888, 12.414], [5.429, 5.935, 15.942], [10.187, 1.297, 15.026], [3.836, 7.199, 14.806], [2.034, 0.364, 16.378], [8.936, 6.074, 17.643], [3.548, 3.398, 14.863]]}, "structure_after_r2SCAN": {"cell_angstrom": [10.5, 10.5, 29.0], "elements": "O O O O O Si O Si O O O O Si O Si O Si O Si O O O O Si O Si Si Si O Si O O O Si O Si Si O Si Si O O Si O O Si O Si O O O O O O O Si Si O O O O Si O O O O O O Si O O Si O Hf O O O O Hf Hf O O Hf O O Hf O O Hf O Hf O O O O O Hf O Hf O O O O O O O Hf O O O Hf Hf Hf O O Hf O Hf Hf O O O Hf Hf Hf O O O O O O Hf Hf Hf O O Hf O O O O O O Hf O O Ho O O Sr Ho Sr O Sr O O Sr Sr O Sr O", "tags": "00010111010101100110000000010110111000000010110111001100010111111011110112222121121122112121222212112222122121122112121222111122211211121111121211111111111111111", "positions_angstrom": [[1.98, 3.914, 7.862], [7.871, 2.614, 7.98], [5.545, 5.747, 6.484], [5.345, 8.505, 10.41], [4.013, 0.08, 5.904], [1.216, 1.85, 11.924], [3.708, 5.422, 10.431], [10.546, 5.725, 11.199], [9.98, 6.447, 5.102], [9.052, 3.386, 14.53], [4.756, 4.007, 8.252], [6.721, 1.056, 10.934], [0.583, 4.335, 8.592], [7.453, 9.616, 9.4], [4.106, 9.166, 11.191], [0.914, 9.46, 8.842], [7.845, 2.907, 6.365], [10.406, 5.088, 12.667], [1.99, 0.054, 9.434], [8.814, 4.104, 5.844], [8.344, 1.584, 5.53], [6.611, 7.559, 8.161], [1.002, 4.284, 5.448], [5.262, 9.753, 6.52], [1.362, 9.98, 6.328], [8.335, 0.04, 6.052], [10.143, 5.045, 5.943], [9.432, 3.802, 13.062], [5.351, 8.254, 5.897], [2.63, 3.872, 13.536], [10.229, 2.566, 12.237], [2.798, 0.661, 8.156], [8.988, 6.032, 10.721], [7.971, 0.049, 10.649], [4.434, 0.157, 11.788], [9.176, 7.733, 5.741], [5.084, 4.227, 6.682], [10.095, 8.07, 7.038], [2.203, 3.553, 6.274], [0.196, 9.522, 7.393], [6.27, 3.27, 6.114], [4.989, 9.603, 8.107], [5.388, 1.588, 11.65], [9.394, 0.018, 7.307], [8.31, 3.532, 10.254], [4.883, 4.303, 9.906], [2.123, 1.965, 5.969], [2.913, 6.306, 11.578], [9.049, 1.02, 9.905], [2.94, 5.428, 12.951], [6.756, 10.362, 6.391], [8.835, 9.25, 5.123], [3.591, 7.779, 12.017], [8.618, 9.769, 11.85], [10.26, 2.956, 8.765], [2.582, 0.539, 6.556], [6.294, 7.138, 6.614], [2.813, 9.466, 10.295], [7.734, 7.048, 5.933], [1.356, 3.689, 14.507], [6.281, 5.103, 10.384], [7.793, 4.853, 10.945], [7.937, 4.41, 12.511], [1.301, 6.822, 11.372], [1.414, 1.224, 10.399], [10.331, 5.324, 7.545], [4.842, 2.849, 10.666], [0.79, 4.858, 10.073], [8.846, 2.444, 9.235], [5.54, 2.019, 13.158], [3.7, 4.014, 5.866], [6.119, 8.834, 9.03], [4.245, 10.478, 18.316], [2.334, 7.42, 21.975], [5.832, 0.736, 23.503], [0.584, 1.05, 21.676], [5.83, 3.544, 23.44], [3.877, 5.049, 17.448], [9.335, 2.169, 21.97], [5.788, 1.31, 17.984], [6.876, 10.185, 18.258], [2.332, 0.737, 23.498], [4.08, 3.858, 19.377], [0.673, 7.779, 17.743], [5.835, 8.797, 23.449], [5.835, 7.421, 21.979], [4.206, 7.564, 17.889], [2.248, 10.05, 19.706], [4.085, 10.085, 23.074], [2.337, 7.582, 19.771], [0.585, 10.087, 23.072], [7.354, 4.756, 17.426], [4.083, 1.051, 21.682], [9.334, 5.984, 23.5], [5.829, 5.983, 23.502], [7.588, 8.829, 21.497], [2.389, 0.958, 18.298], [0.583, 6.303, 21.68], [9.387, 1.117, 18.103], [7.413, 7.59, 17.619], [2.332, 5.983, 23.496], [4.083, 6.304, 21.68], [2.33, 3.544, 23.435], [7.583, 6.304, 21.687], [3.844, 2.48, 17.773], [4.077, 3.573, 21.485], [0.581, 4.833, 23.065], [9.248, 10.088, 19.393], [0.583, 8.824, 21.494], [0.736, 2.373, 17.682], [0.599, 3.8, 19.311], [4.08, 4.834, 23.066], [5.832, 2.169, 21.973], [7.648, 2.268, 18.01], [10.624, 9.123, 14.766], [7.585, 10.087, 23.078], [5.708, 2.408, 19.775], [2.332, 2.168, 21.967], [7.66, 8.681, 19.338], [2.337, 8.795, 23.444], [9.332, 3.545, 23.439], [0.578, 3.575, 21.482], [2.392, 6.472, 17.984], [5.877, 6.166, 17.539], [0.471, 8.943, 19.413], [0.675, 10.312, 17.796], [7.582, 3.578, 21.487], [7.584, 1.054, 21.689], [9.335, 8.796, 23.452], [9.478, 2.402, 19.819], [5.838, 7.933, 19.899], [7.582, 4.834, 23.071], [7.617, 3.839, 19.26], [4.021, 8.828, 19.424], [9.366, 7.621, 19.842], [9.338, 0.738, 23.5], [1.363, 9.074, 16.189], [9.392, 4.838, 19.199], [5.773, 4.983, 19.372], [8.93, 0.573, 16.308], [2.305, 2.351, 19.83], [4.092, 8.827, 21.493], [2.353, 4.939, 19.564], [9.335, 7.423, 21.98], [5.774, 1.35, 16.001], [5.09, 9.399, 14.518], [2.475, 3.655, 16.424], [2.389, 7.4, 15.96], [1.066, 4.994, 17.405], [6.573, 3.614, 15.034], [4.272, 0.77, 14.592], [0.257, 9.078, 12.42], [1.388, 0.638, 12.948], [7.155, 9.556, 15.806], [2.379, 2.982, 12.176], [5.894, 6.027, 15.605], [10.562, 1.449, 14.905], [4.246, 7.225, 14.527], [2.458, 0.385, 16.023], [9.379, 6.092, 17.17], [3.827, 3.499, 14.562]]}, "notes_on_the_results": {"known_limit": "Where our DFT code holds a lanthanide's 4f shell in the core, it uses pslibrary's PAW files with an added f projector. That projector was set by agreement with VASP, so a repeat in VASP isn't wholly independent. "}, "run_times": ["melt and quench of 2 cells with the learned potential PET-MAD, 64 runs (161 atoms): 2,515 to 6,656 s each on 4 vCPUs (AMD EPYC, Intel Xeon).", "r²SCAN relaxation in our DFT code, 128 runs (161 atoms): 128 to 1,848 s each on 16 vCPUs (AMD EPYC, Intel Xeon).", "HSE06 single point in our DFT code, 4 runs (161 atoms): 502 to 836 s each on 16 vCPUs (AMD EPYC, Intel Xeon)."]}